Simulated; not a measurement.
{"material": "amorphous Ge₂₆Si₇Te₆₇", "nominal_atomic_percent": {"Ge": 26.0, "Si": 7.0, "Te": 67.0}, "how_its_cells_were_made": "A learned potential (a NEP) cooled 6 melts of about 100 atoms (starting temperature 1200 K) at 0.7 K/ps, under 0.3 GPa, and another, PET-MAD, annealed them. VASP, in r²SCAN+rVV10 without spin, then relaxed each glass's atoms and volume at 0 K. The melts were cooled under a load, which was chosen to bring six trial glasses near their measured densities. So fast a quench leaves more disorder than a real glass has, and the composition may really crystallise or unmix.", "cell": "Number 2 of 6. One cell's values scatter about the glass's.", "atoms_in_the_cell": {"Ge": 26, "Si": 7, "Te": 67}, "structure": {"method": "A learned potential's quench, last relaxed in r²SCAN+rVV10 by our DFT code.", "cubic_cell_side_angstrom": 15.076, "positions_angstrom": {"Ge": [[5.28, 2.98, 14.8], [3.09, 5.06, 12.58], [14.96, 5.8, 14.34], [8.65, 9.15, 12.84], [12.31, 5.92, 2.56], [14.17, 14.87, 5.26], [8.13, 2.71, 7.69], [14.25, 11.66, 9.82], [10.62, 0.34, 14.66], [6.66, 1.32, 6.24], [11.15, 5.64, 13.61], [0.52, 12.27, 0.51], [1.24, 7.55, 10.18], [6.95, 14.02, 6.81], [3.83, 2.21, 8.96], [0.5, 1.27, 8.06], [12.19, 7.04, 11.83], [14.25, 6.19, 10.63], [14.08, 12.13, 3.28], [9.24, 2.38, 14.42], [9.39, 8.6, 5.48], [6.18, 10.3, 0.7], [11.97, 13.9, 11.49], [6.02, 8.54, 10.37], [7.65, 13.92, 2.08], [0.27, 2.72, 4.01]], "Si": [[2.36, 4.27, 1.86], [4.29, 11.75, 0.94], [9.86, 1.58, 4.85], [6.79, 8.98, 2.6], [5.47, 11.97, 4.53], [4.93, 10.98, 12.35], [7.9, 5.73, 0.57]], "Te": [[10.48, 14.12, 1.84], [10.64, 5.88, 9.74], [0.75, 8.67, 7.91], [14.0, 8.09, 13.85], [7.07, 11.08, 10.98], [7.52, 1.58, 3.8], [1.31, 9.39, 12.07], [7.56, 14.08, 9.38], [9.14, 1.3, 9.64], [4.42, 13.04, 13.83], [1.12, 11.16, 4.63], [0.96, 13.07, 13.13], [9.53, 10.21, 7.56], [10.03, 14.77, 6.44], [13.46, 10.87, 1.1], [4.35, 2.53, 6.4], [13.51, 8.84, 4.88], [5.19, 8.88, 13.79], [9.69, 7.42, 15.01], [11.15, 9.47, 11.76], [13.54, 11.97, 12.49], [9.14, 9.81, 3.1], [3.25, 10.75, 10.5], [13.21, 0.45, 14.41], [3.63, 14.76, 9.7], [10.03, 3.71, 6.22], [14.8, 7.05, 2.81], [6.87, 4.73, 8.7], [7.96, 12.59, 4.73], [6.39, 5.12, 13.68], [13.12, 1.19, 7.31], [4.48, 13.52, 2.74], [2.32, 6.23, 0.29], [8.25, 11.72, 0.23], [13.33, 9.14, 9.08], [5.64, 3.15, 10.57], [13.14, 4.76, 8.8], [0.64, 2.58, 1.28], [0.95, 15.05, 10.33], [7.45, 7.03, 6.3], [1.54, 5.23, 4.14], [12.96, 3.93, 4.29], [12.0, 13.0, 4.71], [9.71, 13.86, 12.76], [11.5, 7.06, 5.6], [12.9, 4.41, 0.21], [2.2, 10.39, 1.23], [3.43, 6.2, 9.94], [1.97, 0.06, 6.22], [6.99, 0.98, 14.56], [11.71, 1.53, 3.08], [4.63, 12.65, 6.78], [1.59, 3.59, 8.6], [4.6, 3.22, 2.3], [0.2, 14.23, 2.26], [13.04, 1.17, 11.75], [8.09, 7.04, 11.25], [4.93, 9.53, 4.25], [3.27, 2.34, 13.3], [6.56, 6.49, 2.6], [0.4, 12.79, 6.79], [9.32, 3.86, 1.53], [0.37, 4.35, 12.19], [6.73, 9.27, 7.81], [12.38, 10.89, 6.69], [11.85, 12.88, 9.17], [9.87, 3.81, 12.23]]}}, "density": {"method": "The volume that VASP's r²SCAN+rVV10 gave after the learned potential's quench.", "known_error": "It was about 4% under the measured density in 32 chalcogenide glasses and films.", "g_per_cm3": 5.15}, "thermal_conductivity": {"method": "Calculated by the harmonic theory of Allen and Feldman, in r²SCAN+rVV10 without spin, by our plane-wave PAW DFT code. That relaxed the cell's atoms again at its volume, to 0.003 eV/Å, and found its force constants by perturbation theory, at 300 eV and Γ. They were interpolated to 4×4×4 wavevectors, with the long-ranged forces of the Born charges. A mode's diffusivity sums its couplings to the others by the heat flux, and we gave that sum's delta function a Gaussian's standard deviation of 0.3 meV, which is four spacings of the lower half of the modes. The modes have Bose–Einstein statistics, and the structure is frozen at every temperature. Anharmonicity, the long free paths of sound waves, any electrons' heat and a film's interfaces are left out.", "known_error": "It usually reads low, and it failed its check on changes. For about 35 chalcogenide glasses and films at room temperature, it gave a median of about 0.75 of the measured value, and 0.6 to 1.15 for eight in ten. Most bulk selenides read about 0.7, as did Ge₂Sb₂Te₅, the best-measured film, while one laboratory's films and two Te-rich glasses mostly read high. It followed the changes among bulk Ge–Ga–Se glasses, but among like tellurides it did worse than assuming none. Other temperatures are unchecked, and many such glasses soften or crystallise below 600 K.", "cautions": ["Some of these results are doubtful; see the notes after them."], "at_300_k_w_per_m_k": 0.129, "along_x_y_and_z_at_300_k_w_per_m_k": [0.139, 0.118, 0.131], "by_temperature_w_per_m_k": {"100 K": 0.122, "150 K": 0.126, "200 K": 0.128, "250 K": 0.129, "300 K": 0.129, "400 K": 0.13, "500 K": 0.13, "600 K": 0.13}, "notes_on_the_results": {"cautions": ["In this cell, some interpolated modes away from Γ are imaginary, and are left out."]}}, "dielectric_response": {"method": "Perturbation theory in r²SCAN+rVV10 by our DFT code, on one shifted k-point, with the ions' part from the harmonic modes at Γ. One soft mode can dominate that part in a cell.", "known_error": "These weren't checked against measurements, and defect levels in a quenched cell's gap can inflate them. In 99 chalcogenide cells the electronic constant was a median 6% above that of a method in VASP, and the static one 9%. In this cell, the program warned that the k-points may be too few for this response.", "electronic_dielectric_constant": 14.5, "static_dielectric_constant": 25.4, "mean_born_charges_e": {"Ge": 1.99, "Si": 1.99, "Te": -0.98}}, "run_times": ["r²SCAN+rVV10 relaxation, perturbation theory with a field and Allen–Feldman sums in our DFT code (100 atoms): 3,041 s on 16 vCPUs (AMD EPYC)."]}